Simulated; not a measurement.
{"formula": "MgAl2O4", "space_group": "Fd-3m", "property": "point defect", "of": {"defect": "Sc on Mg's site"}, "method": {"name": "r²SCAN supercell at one k-point, searched from several starting structures in PBEsol, corrected for its size, and set against HSE06's band edges, with the energies of the states that are stable or nearly so from a larger supercell of 182 atoms", "program": "VASP 6.6.1, with our DFT code for the band edges and the permittivity, and pydefect 0.10.1 for the correction", "known_error": "Twenty donors' levels were 0.15 eV from measured ones on average, but the seven deeper than 0.1 eV were 0.4 off and the worst 1.4; formation energies were 0.5 eV off for Schottky and Frenkel pairs, nearly all in halides, and a like calculation of neutral oxygen vacancies was 0.8 eV off; those tests had no larger supercell."}, "notes": ["Charges from +1 to −1 were calculated, in a supercell of 84 atoms whose images lie 9.9 Å apart. There, at one mean-value k-point, away from Γ, VASP relaxed eight defect structures with PBEsol, and then, with r²SCAN, the best at each charge that the defect held. A relaxation stops, often at its first step in the second functional, once it is predicted to gain under 4 meV more in the first or 8 meV in the second, and that gain is counted. One that runs out of steps may have up to 50 meV left. The size correction (after Kumagai and Oba) uses a static permittivity of 7.9.", "Where Sc has a partly filled d or f shell, its levels are less sure, since r²SCAN misplaces such a shell.", "The remaining notes are on the crystal's structure and ground state.", "The gap in r²SCAN is typically 20 to 30% too narrow, by our tests."], "caution": "Some of these results are doubtful; see the notes after them.", "values": {"host_band_gap_eV": 7.18, "stable_charges": [1, 0], "further_charges_may_be_stable": true, "transition_levels": [{"charges": "+1/0", "above_valence_band_eV": null, "below_conduction_band_eV": null}], "formation_energy_with_fermi_level_at_valence_band_top_eV": {"+1": -4.04, "0": null}, "formation_energy_with_fermi_level_in_mid_gap_eV": -0.46, "growth_for_these_energies": {"favours_the_defect": "most", "chemical_potentials_from_elements_at_0_K_eV": {"Sc": -1.51, "Mg": -0.81}, "in_equilibrium_with": ["solid Al₂O₃ from the Materials Project", "solid ScAl₃ from the Materials Project", "solid Sc₃AlO₆ from Alexandria"]}, "unpaired_electrons": {"+1": 0, "0": 1}}, "structure": {"origin_choice": 2, "cell": {"a": 8.085}, "sites": [["Mg", "8a", 0.125, 0.125, 0.125], ["Al", "16d", 0.5, 0.5, 0.5], ["O", "32e", 0.2636, 0.2636, 0.2636]], "relaxed_in": "r²SCAN", "starting_structure": "a measured one from the Crystallography Open Database"}, "ground_state": {"method": "r²SCAN", "program": "our DFT code", "energy_above_hull_meV_per_atom": 0, "magnetic_order": "none"}, "notes_on_the_results": {"notes": ["Aligned by the mean electrostatic potential, HSE06's valence-band top lies 0.86 eV below r²SCAN's, and its conduction-band bottom 0.11 eV above r²SCAN's, whose gap is 6.20 eV with the supercell's settings. Unless it is said below, a deep level stays put while those edges move, so its depth changes by that edge's shift.", "With r²SCAN, VASP also relaxed the states that are stable or nearly so in a larger supercell, of 182 atoms whose images lie 12.8 Å apart, and corrected them likewise. That changed their energies by +0.01 eV at +1 and −0.02 eV at 0 with the electron trapped. The results include those changes, while the structures, the relaxation that follows a capture and any other state's energy are the first cell's. Counting from the valence-band top, the first cell alone gave (+1/0) at 5.34 eV. Not all of that is settled.", "It isn't known whether the defect can turn negative.", "At a charge of +1, it has 4 O at 1.97 Å, where Mg had 4 O at 1.94 Å. At a charge of 0 the defect has the localised electron. 93% of its orbital is on one Sc. The Sc's 4 bonds to O, of 1.97 Å, lengthen by 0.09 Å.", "The following capture's numbers are only for information, and aren't settled, since the energy of one of its two charges isn't. At a charge of 0 the defect can capture a hole from the valence-band top, which frees 5.31 eV. The atoms then move, by 1.1 amu^½ Å in mass-weighted distance, and give 1.17 eV to phonons, so the emission peaks at 4.14 eV. Of that relaxation, 0.46 eV is the correction for the cell's size, mostly for the ions' polarisation beyond it. The motion and its forces are only those within the cell. By the forces that set off that motion, the phonons' mean energy is 88 meV, and so the Huang–Rhys factor is 13. That makes the band 0.76 eV wide at half its height in the cold, and 0.78 eV at 300 K. The two states' parabolas cross 3.7 eV up, which is the classical barrier to capture without light. Any error in HSE06's gap passes into these energies.", "At a charge of 0 the electron settles deeply on Sc, whose empty d levels r²SCAN may put far too low, so that charge's energy and levels aren't settled.", "These numbers aren't settled, and are only for information. With the Fermi level at the valence-band top, the formation energy came out at 1.27 eV at a charge of 0. A localised carrier's energy is from an orbital of the distorted cell without it, and moves with its band edge from r²SCAN to HSE06. Counted from the valence-band top, the runs put the level (+1/0) at 5.32 eV.", "With the Fermi level at the valence-band top, the formation energy is 10.98 eV at a charge of −1. By these runs that charge is never stable, and in a larger cell the defect may not keep it.", "O₂ is taken as no richer than at 1000 K and 1 bar, and all else is at 0 K. With the Fermi level less than 4.04 eV above the valence-band top its energy is below zero, so it would form until it had pushed the Fermi level back.", "Only the nearest neighbours are listed, so longer bonds may be left out. HSE06 often makes so wide a gap too narrow, by a few tenths of an eV or, in the widest, by over 2 eV, so levels may lie further from one edge or both than is given, and one just inside the true gap may be missed. The edges' error also passes into the formation energies of charged states, and of those with a shallow or localised carrier."]}, "run_times": {"this_property": ["Our DFT code, r²SCAN single point (14 atoms, 4×4×4 k-mesh): 5 s on 4 vCPUs (AMD EPYC).", "Our DFT code, HSE06 single point with band energies (14 atoms, 4×4×4 k-mesh, bands at 1 k-point): 14 s on 16 vCPUs (AMD EPYC).", "Our DFT code, r²SCAN single point with band energies (14 atoms, 5×5×5 k-mesh, bands at 4 k-points): 4 s on 4 vCPUs (AMD EPYC).", "Our DFT code, r²SCAN DFPT Γ-point phonons, permittivity and Born charges with their ground state (14 atoms, 4×4×4 k-mesh, 4×4×4 k-mesh for the density and further k-points of its own for the field's response): 30 s on 4 vCPUs (AMD EPYC).", "pydefect, finite-size charge corrections, 15 runs: 2 to 5 s each on 4 vCPUs (AMD EPYC), summing to 45 s.", "Its runs, timed or not, include those on the perfect crystal, and any on an element, but not those behind its hull of competing phases."]}}